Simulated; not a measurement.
{"formula": "SrTe3", "space_group": "P-42_1m", "property": "band gap", "method": {"name": "HSE06, without phonons or spin–orbit coupling, but for the values that name the coupling", "program": "dft", "known_error": "In our tests on 150 semiconductors to which it gave 1 to 4 eV, HSE06 missed the measured gap by 0.3 eV on average, and was up to about 1 eV too narrow in ionic ones."}, "notes": ["HSE06's band edges were sought on its k-mesh, at points where the ground state's bands lie at or near their edges, and where its own levels pointed to a narrower gap. So a place that symmetry doesn't fix is usually taken from those bands, and is only rough.", "The change that spin–orbit coupling makes to the gap is from HSE06 made self-consistent with it.", "Coordinates of k are in the reciprocal axes of the conventional cell."], "values": {"band_gap_eV": 1.22, "gap_type": "indirect", "valence_top_at": "Z", "conduction_bottom_at": "near k = (0, 0, 0.09)", "least_direct_gap_eV": 1.51, "least_direct_gap_at": "near k = (0, 0, 0.09)", "band_gap_with_spin_orbit_eV": 1.26, "least_direct_gap_with_spin_orbit_eV": 1.34}, "structure": {"cell": {"a": 7.855, "c": 4.247}, "sites": [["Sr", "2a", 0, 0, 0], ["Te", "2c", 0, 0.5, 0.1134], ["Te", "4e", 0.2051, 0.7051, 0.5033]], "relaxed_in": "r²SCAN+rVV10", "starting_structure": "a calculated one from the Alexandria database"}, "ground_state": {"method": "r²SCAN+rVV10", "program": "dft", "energy_above_hull_meV_per_atom": 72, "band_gap_eV": 0.85, "band_gap_with_spin_orbit_eV": 0.88, "magnetic_order": "none"}, "run_times": {"this_property": ["HSE06 single point with band energies, 2 runs (8 atoms): 10 s (16 k-points, bands at 1 k-point) and 31 s (64 k-points, bands at 4 k-points) on 16 vCPUs (AMD EPYC).", "HSE06+SOC single point with band energies (8 atoms, 16 k-points, bands at 1 k-point): 68 s on 16 vCPUs (AMD EPYC).", "Together these used 29 vCPU-minutes."]}}